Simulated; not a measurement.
{"formula": "Cr5Ge3", "space_group": "I4/mcm", "property": "surface energy and work function", "of": {"face": "(1 0 1)", "terminations": ["Cr, with Ge at 0.33 Å beneath it as cut", "Cr, with Ge at 0.47 Å beneath it as cut"]}, "method": {"name": "r²SCAN on a slab", "program": "dft", "known_error": "In our r²SCAN tests on four faces of Fe and Ni, work functions were 0.25 to 1.0 eV too low, and Fe's mean surface energy matched measurement; other magnets' are untested."}, "notes": ["The slab was started in the crystal's magnetic order, and no other was tried at the face.", "The surface stress is rough: in our test on one face of a metal, it went from 0.8 to 1.9 N/m with the mesh and the thickness.", "The moments are sizes, for each element's outermost atoms, however deep those lie. Each is within a sphere whose radius is about 0.4 of its atom's shortest bond, so a change in that bond at the face changes the value by that alone.", "The cut breaks 30.1 Cr–Ge (2.56 to 2.88 Å), 20.7 Cr–Cr (2.48 to 3.16 Å) and 1.9 Ge–Ge (2.48 Å) bonds per nm², for the two new faces together.", "The slab's two sides differ, so its energy and stress are their means, and any pair of numbers is in the order of the terminations.", "The slab is bare and stoichiometric. A learned potential (PET-OMat) chose its cut and starting positions, from which r²SCAN relaxed it, with its middle held. A reconstruction may have been missed, and no other thickness was tried.", "The remaining notes are on the crystal's structure and ground state.", "r²SCAN can give a metal moments that are too large, or that the real one lacks, and can choose the wrong order.", "r²SCAN's large moments on Cr made several metals' volumes over 5% too large in our tests."], "caution": "The crystal's structure or ground state is in some doubt; see the notes after the results.", "structure": {"cell": {"a": 9.737, "c": 4.964}, "sites": [["Cr", "4b", 0, 0.5, 0.25], ["Cr", "16k", 0.0761, 0.2319, 0], ["Ge", "4a", 0, 0, 0.25], ["Ge", "8h", 0.1668, 0.6668, 0]], "relaxed_in": "r²SCAN", "starting_structure": "a calculated one from the Materials Project", "slab": {"atoms": 48, "thickness_A": 13.3, "surface_cell": {"a": 7.32, "b": 7.32, "gamma": 83.4}}}, "values": {"mean_surface_energy_J_per_m2": 1.06, "work_function_eV": [4.35, 4.38], "mean_tensile_surface_stress_averaged_over_directions_N_per_m": 1.0, "outer_atoms_move_out_from_slab_middle_A": [{"Cr": -0.41}, {"Cr": -0.49}], "moment_within_spheres_of_topmost_atoms_μB": [{"Cr": 3.38}, {"Cr": 3.41}], "their_moment_within_spheres_in_the_crystal_μB": [{"Cr": 3.04}, {"Cr": 3.04}]}, "ground_state": {"method": "r²SCAN", "program": "dft", "energy_above_hull_meV_per_atom": 0, "magnetic_order": "antiferromagnetic"}, "notes_on_the_results": {"notes": ["Another cut of this face gives 1.09 J/m², as the mean of its two sides.", "The remaining notes are on the crystal's structure and ground state.", "In its magnetic order, a distortion shifts atoms by up to 0.08 Å, which is averaged out in the structure that is given."]}, "run_times": {"this_property": ["The learned potential PET-OMat, first guess at the structure, which DFT may not use (16 atoms): 7 s on 4 vCPUs (Intel Xeon).", "The learned potential PET-OMat, screening and relaxations of candidate slabs, 3 runs (at most 96 atoms): from 84 s (1 face) to 5.2 min (12 faces) on 16 vCPUs (AMD EPYC), summing to 8.9 min.", "r²SCAN relaxation in a fixed cell, 5 runs (spin-polarised, cell with vacuum): from 2.8 min (32 atoms, 40 k-points, 6 steps) to 8.0 min (64 atoms, 20 k-points, 6 steps) on 16 vCPUs (AMD EPYC), summing to 27 min.", "r²SCAN relaxation in a fixed cell (96 atoms, 15 k-points, spin-polarised, cell with vacuum, 6 steps): 8.3 min on 32 vCPUs (AMD EPYC).", "r²SCAN single point, 10 runs (spin-polarised): from 2.2 min (32 atoms, 88 k-points, cell with vacuum) to 7.9 min (32 atoms, 480 k-points) on 16 vCPUs (AMD EPYC), summing to 49 min.", "r²SCAN single point, 2 runs (spin-polarised, cell with vacuum): 3.5 min (64 atoms, 48 k-points) and 15 min (96 atoms, 32 k-points) on 32 vCPUs.", "Together these used 37 vCPU-hours.", "These runs were for 6 cuts of its faces together."]}}